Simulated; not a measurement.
{"formula": "Pd12PtSn3", "space_group": "P4/mmm", "property": "orbital make-up of the electronic states", "method": {"name": "r²SCAN, with Löwdin's projections of the states", "program": "our DFT code", "known_error": "In our tests on 61 crystals, our DFT code and VASP agreed within 0.05 eV on a centre and 1 point on a share nine times in ten, but another choice of orbitals often changes a share by 10 to 60% of itself, and typically moves a centre by 0.1 eV, or by 0.3 for an early metal's d and 0.7 for a metal's p."}, "notes": ["Our DFT code projects the states on free atoms' orbitals, made orthogonal by Löwdin's method, and our own script averages over energy, so counts and shares are approximate.", "A shell's centre is the mean energy of the middle 80% of its filled states, over all its element's atoms, and its marks are the means around their 10% and 90% points. Its count includes its share of the bonds, so a formally empty shell has one too.", "Energies are from the Fermi level, and states are counted down to −12 eV, or −17 for Sn 5s and Sn 5p. A shell may have gaps between its marks, so its centre is a mean and needn't be a level. Weight in a distant band can pull a mark far out, and the centre too.", "Densities of states are of both spins, and are converged to about 5%, except beside narrow peaks and in dips. Those at the Fermi level are averaged over about 0.1 eV, so beside a steep edge they take in its tail.", "The rest of the states lies in shells that aren't named, such as most elements' outer s, or in no orbital, as between the atoms. Most metals' empty p shells aren't projected on, so their neighbours' counts and shares take in part of that weight.", "These states are calculated without spin–orbit coupling, which would split Pt 5d and Sn 5p."], "structure": {"cell": {"a": 3.996, "c": 15.78}, "sites": [["Pd", "1a", 0, 0, 0], ["Pd", "1b", 0, 0, 0.5], ["Pd", "2g", 0, 0, 0.2471], ["Pd", "4i", 0, 0.5, 0.123], ["Pd", "4i", 0, 0.5, 0.3728], ["Pt", "1c", 0.5, 0.5, 0], ["Sn", "1d", 0.5, 0.5, 0.5], ["Sn", "2h", 0.5, 0.5, 0.2456]], "relaxed_in": "r²SCAN", "starting_structure": "a calculated one from the Alexandria database"}, "values": {"filled_shells": {"Pd 4d": {"electrons_per_atom": 9.3, "centre_eV": -2.72, "lower_mark_eV": -4.7, "upper_mark_eV": -0.8}, "Pt 5d": {"electrons_per_atom": 9.0, "centre_eV": -2.63, "lower_mark_eV": -4.8, "upper_mark_eV": -0.3}, "Sn 5s": {"electrons_per_atom": 1.4, "centre_eV": -7.86, "lower_mark_eV": -9.6, "upper_mark_eV": -1.2}, "Sn 5p": {"electrons_per_atom": 2.4, "centre_eV": -4.32, "lower_mark_eV": -5.9, "upper_mark_eV": -1.5}}, "states_at_the_fermi_level_per_eV_per_atom": 0.44, "mean_states_per_eV_per_atom_in_ranges_from_the_fermi_level": {"−1.5 to 0 eV": 1.27, "−0.3 to 0 eV": 1.01, "0 to 0.3 eV": 0.45, "0 to 1.5 eV": 0.36}, "shares_at_the_fermi_level_percent": {"Pd 4d": 72, "Pt 5d": 10, "Sn 5p": 7, "Sn 5s": 2, "the rest": 9}, "states_at_the_fermi_level_per_eV_per_atom_of_its_element": {"Pd 4d": 0.43, "Pt 5d": 0.73, "Sn 5s": 0.052, "Sn 5p": 0.16}}, "ground_state": {"method": "r²SCAN", "program": "our DFT code", "energy_above_hull_meV_per_atom": 18, "magnetic_order": "none"}, "notes_on_the_results": {"notes": ["Within 1.5 eV of the Fermi level the density of states, per eV and atom and averaged over about 0.1 eV, is highest (1.91) at −1.40 eV. Within 1.5 eV of the Fermi level it is lowest (0.22) at +0.65 eV."]}, "run_times": {"this_property": ["Our DFT code, r²SCAN single point with density of states (16 atoms, 243 k-points, 1,445-point k-mesh for the density of states): 48 s on 16 vCPUs (Intel Xeon)."]}}